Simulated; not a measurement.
{"formula": "Cd2ZnSe2S", "space_group": "Cmc2_1", "property": "point defect", "of": {"defect": "Fe on Zn's site"}, "method": {"name": "r²SCAN+rVV10 supercell at one k-point, searched from several starting structures in PBEsol, corrected for its size, and set against HSE06's band edges", "program": "VASP 6.6.1, with our DFT code for the band edges and the permittivity, and pydefect 0.10.1 for the correction", "known_error": "Twenty-nine levels of Ti to Cu, nearly all in tetrahedral semiconductors, were 0.2 eV from measured ones on average, but both in gaps of over 3.5 eV were 0.8 too high; formation energies were 0.5 eV off for Schottky and Frenkel pairs, nearly all in halides, and a like calculation of neutral oxygen vacancies was 0.8 eV off."}, "notes": ["Charges from +4 to −2 were calculated, in a supercell of 48 atoms whose images lie 9.8 Å apart. There, at one mean-value k-point, away from Γ, VASP relaxed 34 defect structures with PBEsol, and then, with r²SCAN+rVV10, the best at each charge that the defect held. A relaxation stops, often at its first step in the second functional, once it is predicted to gain under 4 meV more in the first or 8 meV in the second, and that gain is counted. One that runs out of steps may have up to 50 meV left. The size correction (after Kumagai and Oba) uses a static permittivity of 9.2 to 9.8 by axis.", "Where Fe has a partly filled d or f shell, its levels are less sure, since r²SCAN misplaces such a shell.", "An electron that might trap itself beside it wasn't sought. Only the nearest neighbours are listed, so longer bonds may be left out.", "The remaining notes are on the crystal's structure and ground state.", "The gap in r²SCAN+rVV10 is typically 20 to 30% too narrow, by our tests."], "caution": "Some of these results are doubtful; see the notes after them.", "values": {"host_band_gap_eV": 2.03, "stable_charges": [1, 0], "transition_levels": [{"charges": "+1/0", "above_valence_band_eV": 0.93, "below_conduction_band_eV": 1.09}], "formation_energy_with_fermi_level_at_valence_band_top_eV": {"+1": -0.69, "0": 0.24, "-1": 2.78}, "formation_energy_with_fermi_level_in_mid_gap_eV": 0.24, "growth_for_these_energies": {"favours_the_defect": "most", "chemical_potentials_from_elements_at_0_K_eV": {"Fe": -0.39, "Zn": -1.27}, "in_equilibrium_with": ["the phases into which the crystal would decompose, in its place", "solid ZnS from the Materials Project", "solid FeS from the Materials Project"]}, "unpaired_electrons": {"+1": 5, "0": 4}, "capture_of_a_carrier": {"charge_before": 1, "captures": "electron", "zero_phonon_line_eV": 1.09, "relaxation_energy_eV": 0.22, "mean_phonon_energy_meV": 28, "huang_rhys_factor": 7.9, "classical_barrier_to_nonradiative_capture_eV": 0.86, "emission_peak_if_radiative_eV": 0.87, "emission_width_at_300_K_eV": 0.26}}, "structure": {"cell": {"a": 12.505, "b": 7.166, "c": 6.708}, "sites": [["Cd", "8b", 0.1588, 0.1754, 0], ["Zn", "4a", 0, 0.3515, 0.4833], ["Se", "8b", 0.1557, 0.1793, 0.6059], ["S", "4a", 0, 0.3563, 0.1348]], "relaxed_in": "r²SCAN+rVV10", "starting_structure": "a calculated one from the Alexandria database"}, "ground_state": {"method": "r²SCAN+rVV10", "program": "our DFT code", "energy_above_hull_meV_per_atom": 22, "magnetic_order": "none"}, "notes_on_the_results": {"notes": ["Aligned by the mean electrostatic potential, HSE06's valence-band top lies 0.32 eV below r²SCAN+rVV10's, and its conduction-band bottom 0.25 eV above r²SCAN+rVV10's, whose gap is 1.46 eV with the supercell's settings. Unless it is said below, a deep level stays put while those edges move, so its depth changes by that edge's shift.", "At a charge of 0, with four unpaired electrons and 93% of the atoms' spin on one Fe, it has 2 S at 2.33 Å and 2 Se at 2.46 Å, where Zn had 2 S at 2.33 Å and 2 Se at 2.45 Å. At a charge of +1, with five unpaired electrons and 84% of the atoms' spin on one Fe, it has 2 S at 2.29 Å and 2 Se at 2.41 Å, where Zn had 2 S at 2.33 Å and 2 Se at 2.45 Å.", "These energies put the crystal 22 meV per atom above its competing phases of other formulas, which is within the functional's error, so it is taken as level with them, which narrows the chemical potentials' range or fixes them.", "At a charge of +1 the defect can capture an electron from the conduction-band bottom, which frees 1.09 eV. The atoms then move, by 1.6 amu^½ Å in mass-weighted distance, and give 0.22 eV to phonons, so the emission peaks at 0.87 eV. Of that relaxation, 0.10 eV is the correction for the cell's size, mostly for the ions' polarisation beyond it. The motion and its forces are only those within the cell. By the forces that set off that motion, the phonons' mean energy is 28 meV, and so the Huang–Rhys factor is 7.9. That makes the band 0.19 eV wide at half its height in the cold, and 0.26 eV at 300 K. The two states' parabolas cross 0.86 eV up, which is the classical barrier to capture without light. Any error in HSE06's gap passes into these energies. Stiff modes rule the phonons' mean energy, so the Huang–Rhys factor is a lower bound. This isn't the light of a transition within Fe's own d or f shells, which wasn't calculated. In our tests in GaN, this method's emission peaks were 0.15 to 0.9 eV too low.", "With the Fermi level at the valence-band top, the formation energy is 1.74 eV at a charge of +3 and 0.81 eV at +2. By these runs those charges are never stable, and in a larger cell the defect may not keep them.", "With the Fermi level less than 0.69 eV above the valence-band top its energy is below zero, so it would form until it had pushed the Fermi level back."]}, "run_times": {"this_property": ["Our DFT code, r²SCAN single point, 2 runs (12 atoms): 9 s (36 k-points) and 20 s (128 k-points) on 4 vCPUs (AMD EPYC).", "Our DFT code, r²SCAN single point with band energies, 3 runs (12 atoms, 36 k-points): from 10 s (bands at 4 k-points) to 27 s (bands at 57 k-points) on 4 vCPUs (AMD EPYC), summing to 47 s.", "Our DFT code, HSE06 single point (12 atoms, 36 k-points): 69 s on 16 vCPUs (AMD EPYC).", "Our DFT code, r²SCAN single point with band energies (12 atoms, 64 k-points, bands at 4 k-points): 20 s on 4 vCPUs (AMD EPYC).", "Our DFT code, r²SCAN DFPT Γ-point phonons, permittivity and Born charges with their ground state (12 atoms, 72 k-points, 6×6×6 k-mesh for the density and further k-points of its own for the field's response): 2.7 min on 16 vCPUs (AMD EPYC).", "pydefect, finite-size charge corrections, 39 runs: 2 to 3 s each on 4 vCPUs, summing to 84 s.", "Its runs, timed or not, include those on the perfect crystal, and any on an element, but not those behind its hull of competing phases."]}}